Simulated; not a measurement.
{"formula": "Ni3O4", "space_group": "C2/m", "property": "relaxed structure and formation energy", "method": {"name": "r²SCAN+U (U = 2.4 eV on Ni)", "program": "dft", "known_error": "On oxides and halides with a U in our tests, it missed measured formation enthalpies by 0.03 eV per atom and volumes by 1% on average. Its competing phases and elements may have used any of our builds. Put on one zero, their energies agreed within 0.13 meV per atom in nine of ten, but about one magnetic run in fifty ended in another state."}, "notes": ["A learned potential took the relaxation's first steps, and DFT finished it. No distortion of lower symmetry was looked for, except any that an order of spins or orbitals brings, so the crystal may be unstable against one.", "The hull is built from a list of measured and predicted phases of these elements, in the same method. Most of those were relaxed by a learned potential and then loosely by DFT, which in a few left the potential's cell as it was.", "The energies of the metals with a U, and of O₂, F₂ and Cl₂, each have a shift that is fitted to measured formation enthalpies.", "A label such as Ni1 counts that element's sites, in the structure's order.", "The formation energy is relative to Ni's fitted energy and O₂'s fitted energy.", "r²SCAN+U can choose the wrong magnetic order, or give one to a crystal that really has none."], "caution": "Some of these results are doubtful; see the notes after them.", "values": {"formation_energy_eV_per_atom": -1.013, "energy_above_hull_meV_per_atom": 57, "band_gap_eV": 0.0, "states_at_fermi_level_per_eV_per_atom": 0.03, "unenhanced_sommerfeld_coefficient_mJ_per_K2_per_mol_of_atoms": 0.08, "density_g_per_cm3": 5.79, "volume_Å3_per_atom": 9.84, "magnetic_order": "ferrimagnetic", "kind_of_order_is_decided_in_this_method": false, "net_moment_μB_per_formula_unit": 2.0, "dimensions_of_bonding": 3, "is_polar": false, "nearest_neighbours_Å": {"Ni–O": 1.87}, "neighbours": {"Ni1 and Ni3": "6 O at 2.01 to 2.09 Å [NiO₆ octahedron, angles 79 to 101°]", "Ni2": "6 O at 1.87 Å [NiO₆ octahedron, angles 82 to 98°]", "Ni4": "6 O at 1.90 to 2.10 Å [NiO₆ octahedron, uneven bonds, angles 84 to 102°]", "O1 and O2": "4 Ni at 1.87 to 2.07 Å", "O3 and O4": "5 Ni at 1.87 to 2.10 Å"}, "shortest_distances_of_other_pairs_Å": {"Ni–Ni": 2.83}, "lowest_mixture_of_other_formulas": [{"formula": "Ni7O8", "space_group": "Fm-3m", "share_of_atoms": 0.918, "formation_energy_eV_per_atom": -1.166, "structure_is_from": "our own calculations"}, {"formula": "O2", "share_of_atoms": 0.082}], "energy_above_that_mixture_meV_per_atom": 57}, "structure": {"cell": {"a": 19.115, "b": 2.834, "c": 5.093, "beta": 93.17}, "sites": [["Ni", "2a", 0, 0, 0], ["Ni", "2d", 0, 0.5, 0.5], ["Ni", "4i", 0.1258, 0, 0.3745], ["Ni", "4i", 0.2429, 0, 0.7501], ["O", "4i", 0.0518, 0, 0.6536], ["O", "4i", 0.2002, 0, 0.1116], ["O", "4i", 0.3092, 0, 0.4337], ["O", "4i", 0.4422, 0, 0.7836]], "relaxed_in": "r²SCAN+U (U = 2.4 eV on Ni)", "before_relaxation": {"source": "a calculated one from the Materials Project", "space_group": "C2/m", "cell": {"a": 19.258, "b": 2.903, "c": 5.094, "beta": 92.15}, "sites": [["Ni", "2a", 0, 0, 0], ["Ni", "2d", 0, 0.5, 0.5], ["Ni", "4i", 0.1262, 0, 0.3673], ["Ni", "4i", 0.2428, 0, 0.7513], ["O", "4i", 0.0515, 0, 0.6485], ["O", "4i", 0.1992, 0, 0.0986], ["O", "4i", 0.3104, 0, 0.4536], ["O", "4i", 0.4425, 0, 0.7907]]}}, "notes_on_the_results": {"notes": ["The states at the Fermi level are averaged over about 0.1 eV. Its bands overlap so little that this average may be what gives it most of them, so they and the Sommerfeld coefficient are only rough.", "Through their 6 O, Ni1 and Ni3 each share edges with 8 Ni, and corners with 6 Ni (Ni–O–Ni 158 to 174°). Through its 6 O, Ni2 shares edges with 10 Ni. Through its 6 O, Ni4 shares edges with 9 Ni, and corners with 3 Ni (Ni–O–Ni 158 to 174°).", "Another structure of this formula, one built by analogy with a form of Mn₃O₄, in space group Fd-3m, lies 7 meV per atom below the crystal. That structure has a formation energy of −1.020 eV per atom and 9.7 Å³ per atom, and is listed with 14 atoms in its primitive cell. On its own mesh of k-points, that structure's gap is zero in r²SCAN+U (a full calculation may find another magnetic order, and a gap that differs by about 1 eV).", "The magnetic order is undecided, since the lowest states are too close to rank with confidence.", "Occupations of the d shells' natural orbitals, out of 1 for each spin, with U = 2.4 eV on Ni: Ni1, majority 1.00 × 2, 0.99 × 3 and minority 1.00, 0.99 × 2, 0.16 × 2; Ni2, majority 1.00 × 2, 0.99, 0.55 × 2 and minority 1.00 × 2, 0.99, 0.52 × 2; Ni3, majority 1.00, 0.99 × 2, 0.98 × 2 and minority 1.00, 0.99 × 2, 0.16, 0.15; Ni4, majority 1.00 × 3, 0.98, 0.69 and minority 1.00 × 3, 0.30, 0.22.", "The electrons with a U may settle in several states, and this is the lowest that a search found in this cell.", "Any gap is under 0.05 eV, as the valence and conduction bands touch or nearly do. They are at most 0.04 eV apart.", "The crystal comes out as a metal with its U, which suits insulators: a U favours moments, and an order of charges or orbitals that would open a gap can be missed."]}, "run_times": {"relaxation_and_ground_state": ["The learned potential PET-OMat, first guess at the structure, which DFT may not use (14 atoms): 13 s on 4 vCPUs (AMD EPYC).", "r²SCAN+U single point, 7 runs (14 atoms): from 9 s (49 k-points, spin-polarised, light settings) to 21 s (64 k-points, spin-polarised) on 4 vCPUs (AMD EPYC), summing to 1.8 min.", "r²SCAN+U single point, 18 runs (spin-polarised): from 9 s (14 atoms, 225 k-points, light settings) to 76 s (28 atoms, 400 k-points) on 16 vCPUs (AMD EPYC), summing to 6.2 min.", "r²SCAN+U search for the lowest filling of the orbitals, 3 runs (14 atoms, 25 k-points, spin-polarised, light settings): 12 s to 1.7 min each on 4 vCPUs (AMD EPYC), summing to 2.6 min.", "r²SCAN+U relaxation, 4 runs (spin-polarised): from 18 s (14 atoms, 144 k-points, 6 steps) to 50 s (14 atoms, 320 k-points, 11 steps) on 16 vCPUs (AMD EPYC), summing to 2.2 min.", "r²SCAN+U single point with band energies, 4 runs (14 atoms, 800 k-points, spin-polarised): from 27 s (bands at 29 k-points) to 54 s (bands at 497 k-points) on 16 vCPUs (AMD EPYC), summing to 2.3 min.", "Together these used 3.1 vCPU-hours."]}}